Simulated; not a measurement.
{"formula": "NaCuNpSe3", "space_group": "Cmcm", "property": "Bader charges", "method": {"name": "r²SCAN, with Bader's analysis of the density", "program": "our DFT code", "known_error": "In our tests on over 100 crystals, our DFT code's and VASP's mean charges of an element differed by 0.01 e in the median, and by about 0.3 e at most, in perchlorates, where our DFT code's match a calculation with all the electrons."}, "notes": ["A Bader charge is not an oxidation state: in a salt it's usually smaller, and in an alloy it also counts how the atoms share the space.", "Our own script averages the atoms' charges, and gives any maximum of the density on a bond between two like atoms of a non-metal or metalloid to those atoms.", "The values leave out spin–orbit coupling.", "The remaining notes are on the crystal's structure and ground state.", "A partly filled 5f shell has several states in r²SCAN, and a calculation can end in one that is up to 0.1 eV per atom above the lowest, with another gap and another ranking of the magnetic orders.", "The ground state's moments on neptunium are the spins alone, without the orbital moments that spin–orbit coupling brings. The real moments on neptunium, and their order, may be quite different, or they may vanish.", "r²SCAN puts the filled 5f levels of neptunium too high and the empty ones too low, so the real gap may be much wider than r²SCAN's.", "With spin–orbit coupling a gap in r²SCAN is usually too narrow, so it needn't be nearer the real one than the gap without.", "r²SCAN can choose the wrong magnetic order, or give one to a crystal that really has none."], "caution": "The crystal's structure or ground state is in some doubt; see the notes after the results.", "values": {"mean_charges_e": {"Na": 0.88, "Cu": 0.32, "Np": 1.87, "Se": -1.02}, "mean_basin_volumes_Å3": {"Na": 10.5, "Cu": 14.3, "Np": 19.9, "Se": 33.7}}, "structure": {"cell": {"a": 4.065, "b": 13.426, "c": 10.684}, "sites": [["Na", "4c", 0, 0.2467, 0.25], ["Cu", "4c", 0, 0.5266, 0.25], ["Np", "4a", 0, 0, 0], ["Se", "4c", 0, 0.9211, 0.25], ["Se", "8f", 0, 0.3646, 0.5709]], "relaxed_in": "r²SCAN", "starting_structure": "a calculated one from the Alexandria database"}, "ground_state": {"method": "r²SCAN", "program": "our DFT code", "energy_above_hull_meV_per_atom": 0, "magnetic_order": "antiferromagnetic"}, "notes_on_the_results": {"notes": ["The remaining notes are on the crystal's structure and ground state.", "The ground state's band edges weren't searched for again with spin–orbit coupling, so its gap with that may be too wide."]}, "run_times": {"this_property": ["Our DFT code, r²SCAN single point with Bader charges (24 atoms, 72 k-points, spin-polarised): 46 s on 16 vCPUs (AMD EPYC)."]}}